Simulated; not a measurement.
{"formula": "Ca2Fe7O11", "space_group": "C2/m", "property": "a calculation that gave no result", "of": {"calculation": "the electrons' response", "settings": {"functional": "hse06"}}, "method": {"name": "the electrons' response in HSE06, for the crystal as relaxed in r²SCAN+U (U = 2.5 eV on Fe)", "program": "dft"}, "notes": ["The remaining notes are on the crystal's structure and ground state.", "In our tests on oxides, the gap in r²SCAN with a U missed measured ones by 0.5 eV on average, and was about as often too wide as too narrow.", "r²SCAN+U can choose the wrong magnetic order, or give one to a crystal that really has none."], "caution": "The crystal's structure or ground state is in some doubt; see the notes after the results.", "structure": {"cell": {"a": 10.196, "b": 3.03, "c": 14.115, "beta": 101.69}, "sites": [["Ca", "4i", 0.4107, 0, 0.7743], ["Fe", "2a", 0, 0, 0], ["Fe", "4i", 0.1264, 0, 0.453], ["Fe", "4i", 0.2976, 0, 0.1006], ["Fe", "4i", 0.3726, 0, 0.3544], ["O", "2d", 0, 0.5, 0.5], ["O", "4i", 0.0035, 0, 0.6719], ["O", "4i", 0.0614, 0, 0.8775], ["O", "4i", 0.2352, 0, 0.5938], ["O", "4i", 0.2589, 0, 0.2279], ["O", "4i", 0.3342, 0, 0.9502]], "relaxed_in": "r²SCAN+U (U = 2.5 eV on Fe)", "starting_structure": "a calculated one from the Materials Project"}, "ground_state": {"method": "r²SCAN+U", "program": "dft", "energy_above_hull_meV_per_atom": 13, "magnetic_order": "antiferromagnetic"}, "notes_on_the_results": {"notes": ["It was stopped before it finished.", "The remaining notes are on the crystal's structure and ground state.", "The lowest calculated mixture of competing phases rests on the fitted energy of Fe, with which that metal's compounds are usually off by 0.1 eV for each of its atoms, and seldom by over 0.3. Alloys and other metal-rich compounds of Fe are left out in r²SCAN+U, and one of them might lower the mixture."]}, "run_times": {"this_calculation": ["HSE06 single point (40 atoms, 40 k-points, spin-polarised): 9.5 h on 16 vCPUs (AMD EPYC).", "HSE06 DFPT permittivity and Born charges with their ground state, with its SCF unconverged (40 atoms, 40 k-points, spin-polarised): 18 min on 32 vCPUs (AMD EPYC).", "HSE06 DFPT permittivity and Born charges with their ground state, unfinished (40 atoms, 40 k-points, spin-polarised): 12 h on 32 vCPUs (AMD EPYC).", "Together these used 547 vCPU-hours."]}}